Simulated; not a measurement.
{"formula": "NdY3S6", "space_group": "P2_1/m", "property": "electronic permittivity and Born charges", "method": {"name": "HSE06 perturbation theory, with the ions held, on the structure from r²SCAN", "program": "our DFT code", "known_error": "In our tests of HSE06 on 19 crystals without moments, the electronic permittivity was typically 2% from the measured one, and at worst 35% too low, but no tested crystal had 4f in the core."}, "notes": ["The indices and the reflectance, at normal incidence, hold well below the gap and above the vibrations, and the polarisability is by Clausius and Mossotti's relation. A single permittivity is a mean over directions, and the single index and the reflectance follow from the mean electronic permittivity. The principal indices are listed lowest first, and the birefringence is their spread.", "Tensors have x along a and y in the plane of a and b, and a Born tensor is that of the atom at its site's listed position, with a row for each direction of the field. An element's sites are numbered in the structure's order.", "The structure's stability wasn't tested in HSE06.", "The remaining notes are on the crystal's structure and ground state.", "Nd is calculated as trivalent, with its 4f electrons held in the core, so their moment and levels are left out. Its PAW file is pslibrary's, regenerated with an added f projector that was set by agreement with VASP.", "The gap in r²SCAN is typically 20 to 30% too narrow, by our tests."], "caution": "Some of these results are doubtful; see the notes after them.", "structure": {"cell": {"a": 11.082, "b": 3.991, "c": 11.357, "beta": 108.71}, "sites": [["Nd", "2e", 0.0484, 0.25, 0.194], ["Y", "2e", 0.1615, 0.25, 0.5862], ["Y", "2e", 0.4394, 0.25, 0.3323], ["Y", "2e", 0.6809, 0.25, 0.0024], ["S", "2e", 0.1164, 0.25, 0.9628], ["S", "2e", 0.3957, 0.25, 0.5596], ["S", "2e", 0.4773, 0.25, 0.1116], ["S", "2e", 0.7371, 0.25, 0.7731], ["S", "2e", 0.8048, 0.25, 0.2513], ["S", "2e", 0.9181, 0.25, 0.5947]], "relaxed_in": "r²SCAN", "starting_structure": "a calculated one from the Materials Project"}, "values": {"electronic_permittivity": 5.96, "refractive_index": 2.44, "principal_refractive_indices": [2.416, 2.449, 2.458], "birefringence": 0.042, "reflectance_below_the_gap": 0.175, "electronic_polarisability_Å3_per_formula_unit": 35.4, "electronic_permittivity_tensor": [[5.86, 0, -0.07], [0, 6.0, 0], [-0.07, 0, 6.02]], "born_charges_e": [{"site": "Nd", "mean": 3.88, "tensor": [[3.74, 0, -0.19], [0, 4.05, 0], [-0.35, 0, 3.85]]}, {"site": "Y1", "mean": 3.83, "tensor": [[3.81, 0, -0.27], [0, 4.18, 0], [-0.08, 0, 3.5]]}, {"site": "Y2", "mean": 3.86, "tensor": [[3.06, 0, 0.33], [0, 4.06, 0], [0.11, 0, 4.47]]}, {"site": "Y3", "mean": 3.71, "tensor": [[3.89, 0, 0.1], [0, 3.56, 0], [0.38, 0, 3.67]]}, {"site": "S1", "mean": -2.51, "tensor": [[-2.3, 0, -0.31], [0, -2.93, 0], [-0.31, 0, -2.3]]}, {"site": "S2", "mean": -2.63, "tensor": [[-3.13, 0, -0.06], [0, -2.33, 0], [-0.03, 0, -2.45]]}, {"site": "S3", "mean": -2.45, "tensor": [[-2.57, 0, 0.41], [0, -2.27, 0], [0.25, 0, -2.51]]}, {"site": "S4", "mean": -2.58, "tensor": [[-2.73, 0, -0.43], [0, -2.97, 0], [-0.21, 0, -2.04]]}, {"site": "S5", "mean": -2.52, "tensor": [[-1.86, 0, 0.2], [0, -2.48, 0], [0.24, 0, -3.21]]}, {"site": "S6", "mean": -2.58, "tensor": [[-1.9, 0, 0.2], [0, -2.87, 0], [0.01, 0, -2.98]]}]}, "ground_state": {"method": "r²SCAN", "program": "our DFT code", "energy_above_hull_meV_per_atom": 0, "magnetic_order_without_4f_moments": "none"}, "notes_on_the_results": {"notes": ["The field's k-mesh was a little too coarse. So HSE06's response is corrected by two thirds of the change that r²SCAN shows from that mesh to a converged one, since HSE06's electronic permittivity changed by about that share in our tests. Uncorrected, the mean electronic permittivity is 5.89.", "Where the gap without exact exchange is narrow or closed, as it is here, HSE06's electronic permittivity can be far off."]}, "run_times": {"this_property": ["Our DFT code, HSE06 single point (20 atoms, 18 k-points): 1.7 min on 16 vCPUs (AMD EPYC).", "Our DFT code, HSE06 DFPT permittivity and Born charges with their ground state (20 atoms, 18 k-points): 14 min on 32 vCPUs (AMD EPYC).", "Our DFT code, r²SCAN DFPT permittivity and Born charges with their ground state, 2 runs (20 atoms): 1.8 min (18 k-points) and 12 min (48 k-points, 336-point k-mesh for the field's response in a reduced basis) on 16 vCPUs (Intel Xeon).", "Together these used 11 vCPU-hours."]}}